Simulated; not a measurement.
{"formula": "Mg4Ag", "space_group": "I4/mmm", "property": "orbital make-up of the electronic states", "method": {"name": "r²SCAN, with Löwdin's projections of the states", "program": "our DFT code", "known_error": "In our tests on 61 crystals, our DFT code and VASP agreed within 0.05 eV on a centre and 1 point on a share nine times in ten, but another choice of orbitals often changes a share by 10 to 60% of itself, and typically moves a centre by 0.1 eV, or by 0.3 for an early metal's d and 0.7 for a metal's p."}, "notes": ["Our DFT code projects the states on free atoms' orbitals, made orthogonal by Löwdin's method, and our own script averages over energy, so counts and shares are approximate.", "A shell's centre is the mean energy of the middle 80% of its filled states, over all its element's atoms, and its marks are the means around their 10% and 90% points. Its count includes its share of the bonds, so a formally empty shell has one too.", "Energies are from the Fermi level, and states are counted down to −12 eV. A shell may have gaps between its marks, so its centre is a mean and needn't be a level. Weight in a distant band can pull a mark far out, and the centre too.", "Densities of states are of both spins, and are converged to about 5%, except beside narrow peaks and in dips. Those at the Fermi level are averaged over about 0.1 eV, so beside a steep edge they take in its tail."], "caution": "Some of these results are doubtful; see the notes after them.", "values": {"filled_shells": {"Ag 4d": {"electrons_per_atom": 9.9, "centre_eV": -5.54, "lower_mark_eV": -6.1, "upper_mark_eV": -4.9}}, "states_at_the_fermi_level_per_eV_per_atom": 0.31, "mean_states_per_eV_per_atom_in_ranges_from_the_fermi_level": {"−1.5 to 0 eV": 0.32, "−0.3 to 0 eV": 0.32, "0 to 0.3 eV": 0.32, "0 to 1.5 eV": 0.37}, "shares_at_the_fermi_level_percent": {"Ag 4d": 2, "the rest": 98}, "states_at_the_fermi_level_per_eV_per_atom_of_its_element": {"Ag 4d": 0.024}}, "structure": {"cell": {"a": 3.367, "c": 18.191}, "sites": [["Mg", "4e", 0, 0, 0.196], ["Mg", "4e", 0, 0, 0.4136], ["Ag", "2a", 0, 0, 0]], "relaxed_in": "r²SCAN", "starting_structure": "a calculated one from the Alexandria database"}, "ground_state": {"method": "r²SCAN", "program": "our DFT code", "energy_above_hull_meV_per_atom": 34, "magnetic_order": "none"}, "notes_on_the_results": {"notes": ["Within 1.5 eV of the Fermi level the density of states, per eV and atom and averaged over about 0.1 eV, is highest (0.46) at +1.40 eV. Within 1.5 eV of the Fermi level it is lowest (0.29) at −0.40 eV.", "The rest of the states lies in shells that aren't named, such as most elements' outer s, or in no orbital, as between the atoms. At the Fermi level it is so large that the named shells are a poor description. Most metals' empty p shells aren't projected on, so their neighbours' counts and shares take in part of that weight.", "The remaining notes are on the crystal's structure and ground state.", "The crystal's relaxation began in space group Immm with 5 atoms in the primitive cell, and ended within 0.03 Å of the higher symmetry of space group I4/mmm."]}, "run_times": {"this_property": ["Our DFT code, r²SCAN single point with density of states (5 atoms, 11×11×11 k-mesh, 20×20×20 k-mesh for the density of states): 23 s on 16 vCPUs (AMD EPYC)."]}}